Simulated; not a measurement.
{"formula": "YOF", "space_group": "Pnma", "property": "lattice thermal conductivity", "of": {"temperature_K": 300}, "method": {"name": "the phonons' Boltzmann equation with three-phonon, four-phonon and isotope scattering, and wave-like tunnelling between branches, on forces from r²SCAN", "program": "The DFT code, phono3py 4.13 and FourPhonon 1.3, with our own scripts for the force constants", "known_error": "In our test of r²SCAN near 300 K on 44 crystals that are bonded in three dimensions, it lay typically 13% above single crystals' measured values and 50% above polycrystals', and one in ten was off by a factor of 2."}, "notes": ["The crystal is taken as perfectly ordered, and any mixing of its elements on one kind of site, as in a solid solution, would usually lower the conductivity, and greatly if their masses differ widely.", "The conductivity is a mean over directions, for the perfect lattice as it is at 0 K, whether or not that survives to this temperature.", "The force constants were fitted to the forces in 118 randomly displaced supercells, with Born charges found by perturbation theory with r²SCAN.", "The strongest bonds set the cubic forces' share, which says little of a loosely held atom.", "The carriers' medians are weighted by the heat that each mode carries, and that of the free path needn't be the product of the other two. These medians follow whichever modes still carry the heat, so more scattering can raise them.", "Branches are counted from the lowest at each wavevector.", "The phonons' mesh has 819 wavevectors, and a listed mode's share of the heat is that of all its equivalent wavevectors together. The modes nearest Γ also stand for the longer waves that the mesh misses, so their shares, and those of the lowest frequencies, depend on the mesh.", "Tunnelling between branches is in the conductivity, and is left out of the shares of the heat and of the medians.", "The grains' walls are taken to scatter every phonon. The values by axis within one grain have the bulk crystal's tunnelling.", "Wavevectors q are in the reciprocal axes of the conventional cell.", "The remaining notes are on the crystal's structure and ground state.", "The gap in r²SCAN is typically 20 to 30% too narrow, by our tests."], "values": {"conductivity_W_per_m_K": 8.0, "conductivity_by_axis_W_per_m_K": {"a": 7.4, "b": 9.0, "c": 7.5}, "isotopically_pure_conductivity_W_per_m_K": 8.0, "conductivity_in_100_nm_grains_W_per_m_K": 5.7, "conductivity_by_axis_within_one_100_nm_grain_W_per_m_K": {"a": 5.1, "b": 6.3, "c": 5.8}, "frequency_below_which_heat_is_carried_in_100_nm_grains_cm-1": {"50%": 120, "90%": 274}, "percent_of_heat_by_the_lowest_three_branches_in_100_nm_grains": 52, "lattice_thermal_diffusivity_mm2_per_s": 3.0, "isochoric_heat_capacity_MJ_per_m3_K": 2.63, "heat_carriers": {"median_free_path_nm": 20, "median_speed_km_per_s": 3.5, "median_lifetime_ps": 5.1, "percent_of_heat_capacity_that_carries_half_the_heat": 1.4}, "frequency_below_which_heat_is_carried_cm-1": {"50%": 89, "90%": 242}, "percent_of_heat_by_frequency_cm-1": {"0 to 50": 25, "50 to 100": 30, "100 to 150": 19, "150 to 200": 12, "200 to 250": 4, "250 to 300": 5, "300 to 350": 2, "over 350": 3}, "percent_of_heat_by_branch": {"1": 17, "2": 26, "3": 20, "4": 4, "5": 5, "6": 2, "7 to 36": 25}, "modes_that_carry_the_most_heat": [{"branch": 3, "at": "q = (1/7, 1/13, 0)", "equivalent_wavevectors": 4, "frequency_cm-1": 68, "speed_km_per_s": 7.2, "lifetime_ps": 24, "percent_of_heat": 3.3}, {"branch": 3, "at": "q = (0, 1/13, 0)", "equivalent_wavevectors": 2, "frequency_cm-1": 47, "speed_km_per_s": 6.8, "lifetime_ps": 39, "percent_of_heat": 3.0}, {"branch": 2, "at": "q = (1/7, 0, 0)", "equivalent_wavevectors": 2, "frequency_cm-1": 29, "speed_km_per_s": 4.5, "lifetime_ps": 94, "percent_of_heat": 2.8}, {"branch": 2, "at": "q = (0, 1/13, 0)", "equivalent_wavevectors": 2, "frequency_cm-1": 31, "speed_km_per_s": 4.4, "lifetime_ps": 79, "percent_of_heat": 2.6}, {"branch": 2, "at": "q = (1/7, 1/13, 1/9)", "equivalent_wavevectors": 8, "frequency_cm-1": 48, "speed_km_per_s": 4.2, "lifetime_ps": 24, "percent_of_heat": 2.0}, {"branch": 3, "at": "q = (0, 0, 1/9)", "equivalent_wavevectors": 2, "frequency_cm-1": 50, "speed_km_per_s": 7.1, "lifetime_ps": 22, "percent_of_heat": 1.9}, {"branch": 3, "at": "q = (1/7, 1/13, 1/9)", "equivalent_wavevectors": 8, "frequency_cm-1": 78, "speed_km_per_s": 6.6, "lifetime_ps": 8.7, "percent_of_heat": 1.8}, {"branch": 3, "at": "q = (1/7, 0, 0)", "equivalent_wavevectors": 2, "frequency_cm-1": 42, "speed_km_per_s": 6.6, "lifetime_ps": 26, "percent_of_heat": 1.7}], "heat_capacity_weighted_anharmonic_linewidth_percent_of_frequency": 2.4, "cubic_forces_at_classical_thermal_displacements_percent_of_harmonic": 14, "four_phonon_percent_of_heat_carrying_phonons_scattering": 6, "tunnelling_percent_of_conductivity": 6}, "structure": {"cell": {"a": 7.617, "b": 3.798, "c": 5.41}, "sites": [["Y", "4c", 0.128, 0.25, 0.2118], ["O", "4c", 0.3605, 0.25, 0.4831], ["F", "4c", 0.3939, 0.25, 0.9834]], "relaxed_in": "r²SCAN", "starting_structure": "a calculated one from the Open Quantum Materials Database"}, "ground_state": {"method": "r²SCAN", "program": "dft", "energy_above_hull_meV_per_atom": 13, "magnetic_order": "none"}, "notes_on_the_results": {"notes": ["The conductivity would be 6% higher without four-phonon scattering, and unchanged in the relaxation-time approximation.", "Our own correction for the longest sound waves, which phono3py's mesh samples poorly, gives 11% of the conductivity.", "Tunnelling isn't calculated again for the mean values without four-phonon scattering, with one isotope of each element and in grains, but is held at 0.49 W/(m K).", "By the fitted force constants, the lowest optical mode at Γ is 118 cm⁻¹, with 72% of its kinetic energy on Y, 18% on F and 10% on O; and the lowest mode of the waves that double the cell, at q = (1/2, 0, 0), is 73 cm⁻¹, moving the atoms mostly along c, with 73% of its kinetic energy on Y, 15% on F and 12% on O.", "A separate calculation of its harmonic spectrum, by frozen waves, found no imaginary mode at its own wavevectors.", "The remaining notes are on the crystal's structure and ground state.", "The crystal lies 13 meV per atom above another structure of this formula, a measured one (COD 2106385) in space group R-3m."]}, "run_times": {"this_property": ["Drawing of randomly displaced supercells: 2 s on 4 vCPUs (AMD EPYC).", "r²SCAN single point, 74 runs: from 9 s (48 atoms, 4 k-points) to 31 s (48 atoms, 2×2×2 k-mesh) on 4 vCPUs (AMD EPYC), summing to 21 min.", "r²SCAN single point, 48 runs (60 atoms): from 7 s to 15 s (both of those: 2×2×2 k-mesh) on 16 vCPUs (AMD EPYC), summing to 8.5 min.", "r²SCAN DFPT permittivity and Born charges with their ground state (12 atoms, 60 k-points, further k-points of its own for the field's response): 7 s on 16 vCPUs (AMD EPYC).", "phono3py and FourPhonon, phonon Boltzmann transport with three-phonon scattering and randomly sampled four-phonon processes, after a fit of force constants to given forces (12 atoms, 819 three-phonon q-points): 3.7 min on 16 vCPUs (Intel Xeon).", "Together these used 4.7 vCPU-hours."]}}